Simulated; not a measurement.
{"formula": "Mn2Pt5Zn", "space_group": "Pbam", "property": "orbital make-up of the electronic states", "method": {"name": "r²SCAN, with Löwdin's projections of the states", "program": "our DFT code", "known_error": "In our tests on 61 crystals, our DFT code and VASP agreed within 0.05 eV on a centre and 1 point on a share nine times in ten, but another choice of orbitals often changes a share by 10 to 60% of itself, and typically moves a centre by 0.1 eV, or by 0.3 for an early metal's d and 0.7 for a metal's p."}, "notes": ["Our DFT code projects the states on free atoms' orbitals, made orthogonal by Löwdin's method, and our own script averages over energy, so counts and shares are approximate.", "A shell's centre is the mean energy of the middle 80% of its filled states, over all its element's atoms, and its marks are the means around their 10% and 90% points. Its count includes its share of the bonds, so a formally empty shell has one too.", "In our tests against measurement (in arXiv:1505.05245 and arXiv:2007.11150), r²SCAN put the d states of Zn and Cd 1.6 to 3.2 eV too high.", "Energies are from the Fermi level, and states are counted down to −12 eV, or −17 for Zn 3d. A shell may have gaps between its marks, so its centre is a mean and needn't be a level. Weight in a distant band can pull a mark far out, and the centre too.", "Densities of states are of both spins, and are converged to about 5%, except beside narrow peaks and in dips. Those at the Fermi level are averaged over about 0.1 eV, so beside a steep edge they take in its tail.", "The rest of the states lies in shells that aren't named, such as most elements' outer s, or in no orbital, as between the atoms. Most metals' empty p shells aren't projected on, so their neighbours' counts and shares take in part of that weight.", "These states are calculated without spin–orbit coupling, which would split Pt 5d.", "The remaining notes are on the crystal's structure and ground state.", "r²SCAN can give a metal moments that are too large, or that the real one lacks, and can choose the wrong order."], "structure": {"cell": {"a": 5.476, "b": 10.893, "c": 3.951}, "sites": [["Mn", "4g", 0.2208, 0.1316, 0], ["Pt", "2b", 0, 0, 0.5], ["Pt", "4g", 0.2233, 0.384, 0], ["Pt", "4h", 0.031, 0.745, 0.5], ["Zn", "2d", 0, 0.5, 0.5]], "relaxed_in": "r²SCAN", "starting_structure": "a calculated one from the Alexandria database"}, "values": {"filled_shells": {"Mn 3d": {"electrons_per_atom": 5.5, "centre_eV": -2.98, "lower_mark_eV": -5.2, "upper_mark_eV": -1.0}, "Pt 5d": {"electrons_per_atom": 9.1, "centre_eV": -3.32, "lower_mark_eV": -5.7, "upper_mark_eV": -1.0}, "Zn 3d": {"electrons_per_atom": 10.0, "centre_eV": -7.2, "lower_mark_eV": -7.4, "upper_mark_eV": -6.0}}, "states_at_the_fermi_level_per_eV_per_atom": 0.39, "mean_states_per_eV_per_atom_in_ranges_from_the_fermi_level": {"−1.5 to 0 eV": 0.94, "−0.3 to 0 eV": 0.42, "0 to 0.3 eV": 0.33, "0 to 1.5 eV": 0.29}, "shares_at_the_fermi_level_percent": {"Pt 5d": 70, "Mn 3d": 10, "the rest": 19}, "states_at_the_fermi_level_per_eV_per_atom_of_its_element": {"Mn 3d": 0.16, "Pt 5d": 0.43, "Zn 3d": 0.008}}, "ground_state": {"method": "r²SCAN", "program": "our DFT code", "energy_above_hull_meV_per_atom": 4, "magnetic_order": "ferromagnetic"}, "notes_on_the_results": {"notes": ["Within 1.5 eV of the Fermi level the density of states, per eV and atom and averaged over about 0.1 eV, is highest (1.29) at −0.70 eV. Within 1.5 eV of the Fermi level it is lowest (0.16) at +0.85 eV."]}, "run_times": {"this_property": ["Our DFT code, r²SCAN single point with density of states (16 atoms, 252 k-points, 1,224-point k-mesh for the density of states, spin-polarised): 5.1 min on 16 vCPUs (Intel Xeon)."]}}